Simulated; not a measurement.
{"formula": "Rb4Zr6CCl18", "space_group": "C2/m", "property": "Bader charges", "method": {"name": "r²SCAN+rVV10, with Bader's analysis of the density", "program": "our DFT code", "known_error": "In our tests on over 100 crystals, our DFT code's and VASP's mean charges of an element differed by 0.01 e in the median, and by about 0.3 e at most, in perchlorates, where our DFT code's match a calculation with all the electrons."}, "notes": ["Sites are numbered by element in the order of the structure's list, and are given only where an element's atoms differ by 0.05 e or more.", "A Bader charge is not an oxidation state: in a salt it's usually smaller, and in an alloy it also counts how the atoms share the space.", "Our own script averages the atoms' charges, and gives any maximum of the density on a bond between two like atoms of a non-metal or metalloid to those atoms.", "The remaining notes are on the crystal's structure and ground state.", "The gap of a halide in r²SCAN+rVV10 is typically 25 to 35% too narrow, by our tests."], "values": {"mean_charges_e": {"Rb": 0.88, "Zr": 1.99, "C": -2.46, "Cl": -0.72}, "charges_of_unlike_sites_e": {"Cl1": -0.71, "Cl2": -0.75, "Cl3": -0.71, "Cl4": -0.68, "Cl5": -0.77, "Cl6": -0.71}, "mean_basin_volumes_Å3": {"Rb": 28.3, "Zr": 12.8, "C": 15.7, "Cl": 31.4}}, "structure": {"cell": {"a": 10.628, "b": 16.841, "c": 9.65, "beta": 115.7}, "sites": [["Rb", "8j", 0.0995, 0.3398, 0.3133], ["Zr", "4i", 0.1165, 0, 0.8473], ["Zr", "8j", 0.1475, 0.0959, 0.1522], ["C", "2a", 0, 0, 0], ["Cl", "4g", 0, 0.2131, 0], ["Cl", "4i", 0.2509, 0, 0.6808], ["Cl", "4i", 0.3293, 0, 0.3351], ["Cl", "8j", 0.0333, 0.1074, 0.3326], ["Cl", "8j", 0.1852, 0.2944, 0.672], ["Cl", "8j", 0.2067, 0.3928, 0.9992]], "relaxed_in": "r²SCAN+rVV10", "starting_structure": "a calculated one from the Materials Project"}, "ground_state": {"method": "r²SCAN+rVV10", "program": "our DFT code", "energy_above_hull_meV_per_atom": 0, "magnetic_order": "none"}, "run_times": {"this_property": ["Our DFT code, r²SCAN+rVV10 single point with Bader charges (29 atoms, 60 k-points): 33 s on 16 vCPUs (AMD EPYC)."]}}